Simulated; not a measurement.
{"material": "amorphous SiO₂/largely crystalline HfO₂ with an oxide layer of Al", "family": "dipole layers between amorphous silica and largely crystalline hafnia", "design": {"dopant": "Al", "codopant": null, "share": 50}, "added_cations_1e14_per_cm2": {"Al": 7.26}, "method": "Learned potentials made this structure. NEP89 quenched the two films, and PET-MAD relaxed them, and then, with every mass set to 25 u, melted the middle of the stack at 5000 K, held it at 3200 K for 4.5 ps, cooled it to 1400 K in 9 ps and then to 100 K, and relaxed it. r²SCAN at 500 eV (PAW, Γ point, dipole correction) then relaxed it for up to 12 steps, towards 0.12 eV/Å. Atoms tagged 0 stayed where the potentials put them, and those tagged 2 moved as one body. The undoped stacks' and crystalline oxides' values were calculated beforehand in the DFT code, with the same PAW files. A threshold shift is the vacuum step of a blank, which is the same stack with a layer of HfO₂, less this stack's.", "check_against_measurements": "This method missed its check: for six elements, differences between mean shifts were 0.32 V off, where 0.25 was allowed and predicting no change gives 0.44. That supports a large change's direction, and not its size. The other quantities are unchecked. Measured with Al alone, in other stacks: +40 mV for each 10¹⁴/cm² (Suarez-Segovia et al., IEEE Electron Device Letters), and +0.12 V for 0.56 nm of its oxide (Zheng et al., IEEE Transactions on Electron Devices, 2022).", "limits": "There is no silicon channel, gate metal or fixed charge, and the layer was put at the interface by hand. The potentials have no explicit long-range electrostatics. PET-MAD's energies favour large dipoles more than r²SCAN's do, so it probably exaggerates differences between layers. The slab's free faces can set its gap. The melt's height is fixed by an assumed volume for each oxide, which the added thickness mostly repeats.", "note": "This is one small glass. Its step scatters from glass to glass by 0.6 to 1.2 V, depending on the layer, so only the mean of many is a prediction. A state's shares are as the DFT code divides it among the atoms, and another division would give other shares.", "zero_of_the_shifts": "The blank only adds HfO₂ to HfO₂, which should shift nothing, yet its vacuum step lies 0.26 ± 0.05 V from that of the stack with no layer, for an unknown cause. So the zero of these shifts is unsure by about that much, and those from the blank were mostly more negative than the measured ones.", "threshold_shift_of_all_cells_V": {"mean": 0.183, "standard_error": 0.08, "cells": 128, "mean_from_the_stack_with_no_layer": 0.448}, "r2SCAN": {"vacuum_step_hafnia_less_silica_eV": -1.934, "slab_gap_eV": 4.199, "highest_filled_state_shares": {"O": 0.95, "Si": 0.03, "Hf": 0.0, "Al": 0.02}, "lowest_empty_state_shares": {"O": 0.4, "Si": 0.0, "Hf": 0.6, "Al": 0.0}, "threshold_shift_V": 0.935, "largest_force_left_eV_per_angstrom": 0.097, "dopants": {"Al": {"effective_coordination_number": 4.3, "oxygen_bond_angstrom": 1.801, "share_of_its_oxygens_on_Si": 0.45, "share_of_its_oxygens_on_Hf": 0.62}}, "Si_O_Si_bridges": 41, "oxygens_on_one_Si": 14, "O_O_bonds": 0}, "structure_from_the_learned_potentials": {"cell_angstrom": [10.5, 10.5, 28.0], "elements": "O O Si Si Si Si O Si O O O Si O O O O O O O O Si Si Si Si O O O O O O O Si O O O O O O Si O Si O O O Si Si Si Si O O Si Si Si O O O Si O O O O O O Si Si Si O O O O O O Hf O O O Hf O Hf O O Hf Hf O Hf O O O O Hf O Hf Hf O O O O O O O O O O O O O O O O Hf O O Hf Hf O Hf O O O O Hf Hf Hf O Hf Hf Hf Hf O O O O O O Hf O O O O Hf Hf O O Hf O O Al Al O O Al Al O O O Al Al Al O Al O O O O", "tags": "01000011111001110101001001000010001001101101101111101111101100010011000011211122222122212221112211222121211111121222211212121221121122211211212111111111111111111111", "positions_angstrom": [[1.488, 1.186, 6.817], [3.841, 1.281, 10.064], [5.208, 3.607, 6.161], [2.001, 6.512, 8.382], [0.108, 1.765, 7.512], [2.524, 10.424, 6.591], [0.785, 3.736, 10.897], [7.75, 9.695, 12.234], [6.888, 3.902, 12.649], [4.849, 1.228, 12.715], [5.684, 0.03, 15.145], [10.142, 4.735, 7.812], [2.964, 9.984, 8.11], [8.257, 10.066, 10.718], [4.585, 9.41, 9.924], [8.296, 8.181, 12.504], [0.076, 7.246, 5.018], [7.882, 5.699, 11.117], [6.92, 10.474, 6.03], [6.124, 9.47, 12.143], [5.449, 0.636, 6.364], [6.545, 5.991, 6.303], [4.847, 1.254, 14.365], [3.738, 6.014, 6.026], [5.057, 3.62, 7.778], [6.576, 3.853, 9.885], [7.717, 6.801, 5.547], [5.443, 2.107, 5.684], [2.614, 6.814, 5.194], [1.752, 9.341, 5.66], [2.435, 6.967, 9.866], [5.653, 4.68, 8.841], [9.348, 0.839, 7.002], [1.266, 7.563, 7.386], [9.254, 7.675, 10.179], [9.539, 5.99, 6.991], [3.376, 6.123, 7.611], [5.276, 8.201, 18.722], [8.814, 6.912, 11.615], [9.103, 8.836, 6.133], [5.495, 8.587, 10.939], [0.008, 1.903, 9.15], [10.342, 3.314, 7.031], [8.76, 3.014, 11.13], [7.528, 4.111, 11.177], [9.23, 7.217, 5.947], [3.855, 1.854, 11.582], [9.212, 6.269, 14.365], [4.563, 5.442, 9.823], [9.322, 4.304, 9.118], [10.021, 3.176, 10.11], [4.172, 0.146, 8.989], [2.492, 5.507, 13.747], [8.243, 0.279, 13.273], [2.708, 5.616, 12.039], [4.541, 7.417, 11.54], [3.622, 6.323, 10.795], [7.96, 9.428, 8.227], [2.317, 1.781, 12.196], [6.722, 8.018, 10.042], [6.523, 4.466, 5.735], [3.907, 4.44, 5.598], [3.986, 0.092, 5.844], [8.117, 8.8, 9.704], [1.427, 7.761, 5.769], [8.323, 10.082, 6.8], [6.831, 0.982, 17.235], [2.515, 8.168, 16.07], [5.176, 6.732, 5.836], [1.083, 5.178, 8.422], [6.45, 5.825, 7.954], [5.37, 0.556, 7.983], [7.375, 1.975, 18.888], [5.906, 5.039, 15.757], [7.432, 4.269, 21.16], [9.731, 7.508, 15.237], [5.619, 9.749, 17.312], [9.408, 5.597, 19.197], [7.432, 8.05, 22.539], [0.437, 6.804, 20.958], [3.932, 4.275, 21.17], [5.682, 5.386, 21.443], [3.93, 8.053, 22.545], [9.196, 8.171, 19.115], [5.682, 0.142, 21.452], [0.432, 4.274, 21.169], [9.182, 1.504, 22.932], [3.812, 6.033, 17.425], [2.181, 1.509, 22.939], [3.932, 2.805, 22.563], [5.682, 1.506, 22.929], [0.436, 7.089, 18.909], [7.261, 7.381, 18.912], [0.553, 0.482, 17.406], [2.182, 9.202, 22.976], [2.182, 3.954, 22.982], [3.821, 0.24, 17.358], [5.626, 2.974, 19.158], [9.178, 3.95, 22.981], [0.435, 9.528, 21.159], [3.924, 1.556, 20.976], [8.733, 0.037, 15.794], [2.18, 6.759, 22.923], [7.414, 3.604, 17.405], [7.43, 1.552, 20.974], [9.195, 2.958, 18.954], [3.903, 3.348, 17.373], [5.656, 5.766, 19.301], [0.513, 3.402, 17.324], [7.232, 3.984, 14.547], [5.428, 7.886, 16.014], [3.92, 6.804, 20.959], [9.29, 9.733, 17.564], [0.434, 8.052, 22.544], [5.684, 9.197, 22.971], [2.182, 0.147, 21.457], [7.432, 9.524, 21.153], [0.384, 8.485, 17.283], [5.898, 2.406, 14.895], [3.93, 9.529, 21.159], [2.121, 9.664, 17.641], [0.432, 2.804, 22.564], [3.951, 1.73, 18.866], [9.183, 6.754, 22.911], [0.436, 1.885, 18.849], [9.182, 5.385, 21.443], [2.182, 5.392, 21.448], [5.567, 4.49, 17.702], [5.632, 0.386, 19.295], [5.685, 3.951, 22.982], [7.558, 6.259, 17.3], [2.209, 0.389, 19.347], [5.68, 6.757, 22.91], [0.434, 1.556, 20.977], [7.432, 2.802, 22.56], [2.153, 5.635, 19.378], [9.087, 0.457, 19.194], [9.181, 9.195, 22.969], [3.805, 6.014, 14.489], [9.265, 4.514, 17.481], [9.183, 0.141, 21.452], [7.43, 8.923, 17.557], [7.43, 6.798, 20.955], [2.213, 4.44, 17.787], [1.287, 6.242, 14.474], [9.175, 4.843, 15.278], [0.875, 7.287, 15.862], [7.178, 1.087, 15.504], [3.921, 3.44, 11.403], [2.2, 2.915, 19.155], [6.678, 6.666, 15.776], [9.408, 0.973, 14.406], [3.344, 1.464, 14.848], [0.713, 5.959, 17.178], [2.385, 8.108, 18.913], [3.905, 7.023, 19.083], [3.877, 7.045, 15.889], [1.988, 2.024, 13.933], [7.546, 6.324, 14.305], [2.228, 3.721, 11.794], [9.715, 6.173, 12.792], [0.529, 1.313, 14.32], [8.357, 2.33, 14.913], [2.13, 3.879, 13.654]]}, "structure_after_r2SCAN": {"cell_angstrom": [10.5, 10.5, 28.0], "elements": "O O Si Si Si Si O Si O O O Si O O O O O O O O Si Si Si Si O O O O O O O Si O O O O O O Si O Si O O O Si Si Si Si O O Si Si Si O O O Si O O O O O O Si Si Si O O O O O O Hf O O O Hf O Hf O O Hf Hf O Hf O O O O Hf O Hf Hf O O O O O O O O O O O O O O O O Hf O O Hf Hf O Hf O O O O Hf Hf Hf O Hf Hf Hf Hf O O O O O O Hf O O O O Hf Hf O O Hf O O Al Al O O Al Al O O O Al Al Al O Al O O O O", "tags": "01000011111001110101001001000010001001101101101111101111101100010011000011211122222122212221112211222121211111121222211212121221121122211211212111111111111111111111", "positions_angstrom": [[1.488, 1.186, 6.817], [3.818, 1.337, 9.982], [5.208, 3.607, 6.161], [2.001, 6.512, 8.382], [0.108, 1.765, 7.512], [2.524, 10.424, 6.591], [0.766, 3.746, 10.865], [7.731, 9.667, 12.216], [6.85, 3.856, 12.592], [4.826, 1.173, 12.603], [5.637, -0.013, 15.024], [10.142, 4.735, 7.812], [2.964, 9.984, 8.11], [8.216, 10.043, 10.704], [4.563, 9.453, 9.984], [8.314, 8.162, 12.471], [0.076, 7.246, 5.018], [7.826, 5.687, 11.078], [6.92, 10.474, 6.03], [6.116, 9.407, 12.176], [5.449, 0.636, 6.364], [6.545, 5.991, 6.303], [4.809, 1.21, 14.246], [3.738, 6.014, 6.026], [5.057, 3.62, 7.778], [6.568, 3.815, 9.852], [7.717, 6.801, 5.547], [5.443, 2.107, 5.684], [2.614, 6.814, 5.194], [1.752, 9.341, 5.66], [2.437, 6.982, 9.857], [5.653, 4.68, 8.841], [9.348, 0.839, 7.002], [1.266, 7.563, 7.386], [9.216, 7.65, 10.131], [9.539, 5.99, 6.991], [3.376, 6.123, 7.611], [5.185, 8.188, 18.588], [8.784, 6.888, 11.557], [9.103, 8.836, 6.133], [5.469, 8.576, 10.951], [-0.01, 1.894, 9.147], [10.342, 3.314, 7.031], [8.753, 3.01, 11.114], [7.509, 4.09, 11.139], [9.23, 7.217, 5.947], [3.84, 1.856, 11.506], [9.155, 6.236, 14.266], [4.558, 5.433, 9.822], [9.312, 4.307, 9.112], [10.006, 3.17, 10.089], [4.172, 0.146, 8.989], [2.431, 5.476, 13.674], [8.197, 0.287, 13.23], [2.664, 5.594, 11.985], [4.516, 7.403, 11.539], [3.61, 6.315, 10.778], [7.96, 9.428, 8.227], [2.293, 1.776, 12.102], [6.677, 8.018, 10.023], [6.523, 4.466, 5.735], [3.907, 4.44, 5.598], [3.986, 0.092, 5.844], [8.083, 8.784, 9.683], [1.427, 7.761, 5.769], [8.323, 10.082, 6.8], [6.757, 0.965, 17.1], [2.439, 8.158, 15.95], [5.176, 6.732, 5.836], [1.083, 5.178, 8.422], [6.45, 5.825, 7.954], [5.37, 0.556, 7.983], [7.279, 1.97, 18.746], [5.826, 5.02, 15.64], [7.336, 4.273, 21.016], [9.659, 7.49, 15.126], [5.543, 9.731, 17.171], [9.31, 5.599, 19.064], [7.337, 8.054, 22.395], [0.342, 6.808, 20.814], [3.837, 4.279, 21.026], [5.588, 5.39, 21.299], [3.835, 8.057, 22.401], [9.113, 8.168, 18.994], [5.587, 0.146, 21.308], [0.337, 4.278, 21.025], [9.087, 1.508, 22.788], [3.728, 6.028, 17.311], [2.086, 1.513, 22.795], [3.837, 2.809, 22.419], [5.587, 1.51, 22.786], [0.347, 7.081, 18.775], [7.178, 7.363, 18.767], [0.463, 0.468, 17.286], [2.087, 9.205, 22.832], [2.087, 3.958, 22.838], [3.741, 0.209, 17.232], [5.525, 2.97, 19.022], [9.083, 3.954, 22.837], [0.34, 9.532, 21.016], [3.829, 1.56, 20.832], [8.676, 0.002, 15.695], [2.085, 6.763, 22.779], [7.316, 3.592, 17.282], [7.335, 1.556, 20.83], [9.104, 2.956, 18.826], [3.802, 3.333, 17.23], [5.573, 5.757, 19.162], [0.424, 3.386, 17.201], [7.179, 3.95, 14.477], [5.353, 7.858, 15.89], [3.825, 6.808, 20.815], [9.208, 9.714, 17.463], [0.339, 8.055, 22.4], [5.589, 9.201, 22.827], [2.087, 0.151, 21.313], [7.337, 9.528, 21.009], [0.301, 8.472, 17.164], [5.854, 2.364, 14.777], [3.835, 9.532, 21.016], [2.033, 9.657, 17.506], [0.337, 2.808, 22.42], [3.862, 1.722, 18.723], [9.088, 6.758, 22.767], [0.345, 1.882, 18.714], [9.087, 5.389, 21.299], [2.086, 5.395, 21.304], [5.463, 4.476, 17.573], [5.542, 0.391, 19.161], [5.59, 3.955, 22.838], [7.493, 6.255, 17.153], [2.114, 0.389, 19.206], [5.585, 6.761, 22.766], [0.339, 1.56, 20.833], [7.337, 2.806, 22.416], [2.061, 5.627, 19.24], [8.998, 0.46, 19.072], [9.086, 9.199, 22.825], [3.746, 5.984, 14.402], [9.17, 4.498, 17.362], [9.088, 0.145, 21.308], [7.344, 8.914, 17.446], [7.335, 6.802, 20.812], [2.117, 4.422, 17.657], [1.224, 6.206, 14.395], [9.122, 4.821, 15.186], [0.799, 7.275, 15.749], [7.133, 1.047, 15.371], [3.919, 3.445, 11.4], [2.113, 2.914, 19.026], [6.596, 6.639, 15.634], [9.379, 0.966, 14.344], [3.311, 1.431, 14.732], [0.626, 5.95, 17.058], [2.301, 8.102, 18.779], [3.814, 7.026, 18.948], [3.794, 7.034, 15.78], [1.952, 1.996, 13.834], [7.488, 6.274, 14.181], [2.214, 3.704, 11.735], [9.691, 6.127, 12.708], [0.504, 1.266, 14.218], [8.334, 2.316, 14.872], [2.077, 3.848, 13.592]]}, "run_times": ["melt and quench of 2 cells with the learned potential PET-MAD, 64 runs (164 atoms): 2,243 to 5,578 s each on 4 vCPUs (AMD EPYC, Intel Xeon).", "r²SCAN relaxation, 128 runs (164 atoms): 92 to 671 s each on 16 vCPUs (AMD EPYC, Intel Xeon).", "HSE06 single point, 4 runs (164 atoms): 344 to 856 s each on 16 vCPUs (AMD EPYC, Intel Xeon)."]}